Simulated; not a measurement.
{"material": "amorphous SiO₂/largely crystalline HfO₂ with an oxide layer of 75% Ga and 25% Mo", "family": "dipole layers between amorphous silica and largely crystalline hafnia", "design": {"dopant": "Mo", "codopant": "Ga", "share": 75}, "added_cations_1e14_per_cm2": {"Ga": 5.44, "Mo": 1.81}, "method": "Learned potentials made this structure. NEP89 quenched the two films, and PET-MAD relaxed them, and then, with every mass set to 25 u, melted the middle of the stack at 5000 K, held it at 3200 K for 4.5 ps, cooled it to 1400 K in 9 ps and then to 100 K, and relaxed it. r²SCAN at 500 eV (PAW, Γ point, dipole correction) then relaxed it for up to 12 steps, towards 0.12 eV/Å. Atoms tagged 0 stayed where the potentials put them, and those tagged 2 moved as one body. The undoped stacks' and crystalline oxides' values were calculated beforehand in the DFT code, with the same PAW files. A threshold shift is the vacuum step of a blank, which is the same stack with a layer of HfO₂, less this stack's.", "check_against_measurements": "This method missed its check: for six elements, differences between mean shifts were 0.32 V off, where 0.25 was allowed and predicting no change gives 0.44. That supports a large change's direction, and not its size. The other quantities are unchecked. No measured shift was compared for Ga. No measured shift was compared for Mo.", "limits": "There is no silicon channel, gate metal or fixed charge, and the layer was put at the interface by hand. The potentials have no explicit long-range electrostatics. PET-MAD's energies favour large dipoles more than r²SCAN's do, so it probably exaggerates differences between layers. The slab's free faces can set its gap. The melt's height is fixed by an assumed volume for each oxide, which the added thickness mostly repeats.", "note": "This is one small glass. Its step scatters from glass to glass by 0.6 to 1.2 V, depending on the layer, so only the mean of many is a prediction. A state's shares are as the DFT code divides it among the atoms, and another division would give other shares.", "zero_of_the_shifts": "The blank only adds HfO₂ to HfO₂, which should shift nothing, yet its vacuum step lies 0.26 ± 0.05 V from that of the stack with no layer, for an unknown cause. So the zero of these shifts is unsure by about that much, and those from the blank were mostly more negative than the measured ones.", "threshold_shift_of_all_cells_V": {"mean": 0.204, "standard_error": 0.068, "cells": 126, "mean_from_the_stack_with_no_layer": 0.467}, "r2SCAN": {"vacuum_step_hafnia_less_silica_eV": -2.208, "slab_gap_eV": 2.858, "highest_filled_state_shares": {"O": 0.97, "Si": 0.03, "Hf": 0.0, "Ga": 0.0, "Mo": 0.0}, "lowest_empty_state_shares": {"O": 0.38, "Si": 0.0, "Hf": 0.04, "Ga": 0.0, "Mo": 0.57}, "threshold_shift_V": 0.568, "largest_force_left_eV_per_angstrom": 0.112, "dopants": {"Ga": {"effective_coordination_number": 3.95, "oxygen_bond_angstrom": 1.863, "share_of_its_oxygens_on_Si": 0.18, "share_of_its_oxygens_on_Hf": 0.59}, "Mo": {"effective_coordination_number": 4.13, "oxygen_bond_angstrom": 1.799, "share_of_its_oxygens_on_Si": 0.0, "share_of_its_oxygens_on_Hf": 0.67}}, "Si_O_Si_bridges": 46, "oxygens_on_one_Si": 4, "O_O_bonds": 0}, "HSE06_on_that_structure": {"vacuum_step_hafnia_less_silica_eV": -2.313, "slab_gap_eV": 3.992}, "structure_from_the_learned_potentials": {"cell_angstrom": [10.5, 10.5, 29.0], "elements": "O O Si O Si O Si O O O O Si O Si O O Si O O O O O O Si O O O O Si O O O Si Si Si O O Si O O Si O Si O O Si Si O O Si O Si Si O Si Si O O O O O O O O O O O Si O O Si Si O O Hf Hf O O O Hf Hf O O O O Hf Hf O Hf O Hf Hf O O O O O O O Hf Hf O O O O O O O O O Hf Hf O O O Hf Hf O O Hf O Hf O O O O Hf O Hf Hf O Hf Hf O O O O O Hf O Hf O O O Ga O Ga Ga O Mo O O Mo O O O O Ga Ga O O O Ga O O O O", "tags": "00001100111011010101000000110000100001011011001110101111010001100100101011122122111212212221211121221111211112211212122221222111222112221212122111111111111111111111111", "positions_angstrom": [[2.664, 7.051, 7.386], [5.564, 3.476, 7.858], [6.219, 0.589, 6.888], [2.446, 10.055, 8.798], [1.619, 2.7, 11.376], [7.386, 10.076, 10.094], [6.163, 3.412, 6.357], [1.375, 8.033, 5.354], [3.787, 7.451, 15.375], [6.527, 6.659, 9.974], [9.385, 8.76, 12.102], [8.824, 4.387, 7.175], [4.364, 10.42, 16.0], [4.651, 2.323, 11.456], [7.292, 1.156, 8.0], [0.038, 6.302, 11.721], [5.41, 6.345, 5.864], [3.961, 6.982, 9.8], [6.736, 7.254, 5.555], [9.818, 0.004, 9.232], [0.376, 8.959, 7.605], [8.032, 5.595, 7.855], [9.531, 3.603, 8.416], [0.558, 3.048, 8.438], [3.46, 4.846, 8.436], [6.916, 9.828, 6.153], [0.458, 1.636, 11.718], [3.052, 2.039, 11.651], [0.179, 8.973, 6.007], [4.008, 6.889, 5.17], [3.392, 2.081, 8.458], [5.607, 4.732, 5.54], [0.014, 4.842, 12.45], [7.649, 8.38, 6.345], [3.836, 6.4, 8.314], [9.908, 4.815, 6.035], [5.872, 1.86, 5.891], [8.567, 9.826, 13.074], [5.21, 6.528, 7.462], [0.725, 8.542, 10.242], [9.376, 2.056, 11.75], [7.77, 8.082, 7.956], [5.22, 7.229, 10.812], [9.042, 7.112, 9.91], [9.162, 8.438, 5.708], [3.307, 0.58, 7.836], [7.79, 6.813, 8.952], [8.827, 0.945, 12.806], [10.362, 5.164, 14.01], [0.934, 4.253, 5.929], [8.549, 1.908, 10.346], [4.21, 3.451, 8.722], [8.29, 0.664, 9.306], [5.257, 8.839, 10.939], [0.749, 9.62, 9.014], [6.253, 10.046, 11.255], [0.987, 2.714, 5.308], [4.735, 3.385, 10.247], [1.383, 4.032, 7.459], [1.86, 5.415, 5.296], [4.829, 0.07, 7.584], [1.296, 3.092, 9.837], [5.403, 0.922, 11.194], [2.594, 0.757, 6.381], [7.766, 3.491, 6.376], [5.324, 3.03, 12.732], [0.278, 0.039, 5.5], [2.464, 6.873, 5.766], [8.84, 9.483, 14.617], [0.528, 1.597, 7.689], [10.038, 7.706, 11.031], [1.073, 1.298, 6.159], [0.566, 3.406, 16.424], [2.33, 6.944, 20.029], [8.441, 5.287, 19.668], [2.401, 8.714, 23.41], [0.931, 8.717, 22.016], [3.251, 2.039, 14.605], [8.902, 8.725, 21.809], [2.403, 1.712, 23.409], [8.628, 8.806, 19.55], [8.426, 3.481, 15.786], [7.45, 0.012, 19.301], [1.256, 10.465, 23.83], [2.271, 10.333, 19.934], [2.402, 5.21, 23.407], [10.319, 3.463, 22.294], [4.416, 3.428, 20.115], [7.656, 5.216, 23.394], [3.7, 6.963, 23.779], [5.065, 6.965, 22.304], [3.617, 1.553, 19.758], [3.699, 10.463, 23.784], [4.586, 1.324, 17.976], [7.446, 3.659, 20.149], [3.992, 5.06, 14.695], [8.902, 1.715, 21.812], [3.218, 3.216, 16.982], [0.934, 5.213, 22.011], [5.063, 10.464, 22.306], [3.618, 5.246, 19.695], [9.869, 5.166, 18.128], [4.856, 10.376, 20.1], [1.834, 8.56, 18.127], [3.648, 8.718, 21.823], [1.818, 4.797, 19.004], [10.034, 7.077, 19.989], [4.26, 5.891, 17.862], [1.814, 1.973, 19.026], [6.178, 8.716, 22.01], [5.066, 3.464, 22.303], [0.529, 3.323, 18.372], [6.582, 6.595, 14.914], [6.18, 1.713, 22.017], [1.47, 6.052, 16.594], [10.321, 6.965, 22.292], [3.358, 8.679, 19.74], [8.953, 6.968, 23.762], [6.509, 10.462, 23.828], [7.655, 8.716, 23.395], [8.906, 5.216, 21.808], [10.191, 5.052, 15.903], [1.255, 3.465, 23.83], [8.951, 10.467, 23.772], [3.652, 1.711, 21.823], [10.009, 10.314, 20.191], [0.724, 0.078, 18.597], [4.399, 8.795, 18.012], [7.657, 1.713, 23.399], [10.317, 10.467, 22.296], [3.7, 3.46, 23.779], [5.881, 10.206, 17.916], [8.396, 1.951, 19.777], [6.18, 5.216, 22.009], [6.51, 3.468, 23.824], [1.258, 6.962, 23.825], [4.848, 6.968, 20.139], [8.95, 3.466, 23.765], [0.947, 6.656, 18.596], [3.652, 5.21, 21.823], [2.902, 8.976, 16.323], [0.934, 1.716, 22.014], [6.511, 6.966, 23.823], [7.509, 7.125, 19.96], [6.014, 6.934, 18.688], [9.253, 6.978, 16.145], [3.301, 5.776, 16.267], [4.998, 6.627, 14.093], [1.979, 0.554, 16.832], [7.163, 2.391, 16.384], [9.381, 3.68, 12.074], [7.105, 2.528, 18.106], [3.382, 1.615, 16.333], [6.977, 9.717, 12.677], [9.794, 1.626, 18.291], [1.45, 4.089, 12.202], [5.554, 2.813, 15.697], [7.431, 6.87, 16.431], [4.495, 3.402, 14.227], [9.776, 9.176, 17.82], [9.95, 3.454, 20.154], [7.151, 5.664, 17.893], [9.906, 8.726, 15.866], [6.935, 8.334, 17.686], [1.159, 8.877, 15.475], [7.145, 0.598, 16.359], [5.004, 6.606, 12.284]]}, "structure_after_r2SCAN": {"cell_angstrom": [10.5, 10.5, 29.0], "elements": "O O Si O Si O Si O O O O Si O Si O O Si O O O O O O Si O O O O Si O O O Si Si Si O O Si O O Si O Si O O Si Si O O Si O Si Si O Si Si O O O O O O O O O O O Si O O Si Si O O Hf Hf O O O Hf Hf O O O O Hf Hf O Hf O Hf Hf O O O O O O O Hf Hf O O O O O O O O O Hf Hf O O O Hf Hf O O Hf O Hf O O O O Hf O Hf Hf O Hf Hf O O O O O Hf O Hf O O O Ga O Ga Ga O Mo O O Mo O O O O Ga Ga O O O Ga O O O O", "tags": "00001100111011010101000000110000100001011011001110101111010001100100101011122122111212212221211121221111211112211212122221222111222112221212122111111111111111111111111", "positions_angstrom": [[2.664, 7.051, 7.386], [5.564, 3.476, 7.858], [6.219, 0.589, 6.888], [2.446, 10.055, 8.798], [1.64, 2.666, 11.361], [7.417, 10.07, 10.071], [6.163, 3.412, 6.357], [1.375, 8.033, 5.354], [3.676, 7.568, 15.274], [6.514, 6.678, 9.954], [9.394, 8.722, 12.095], [8.824, 4.387, 7.175], [4.254, 10.548, 15.864], [4.666, 2.326, 11.436], [7.292, 1.156, 8.0], [0.099, 6.275, 11.64], [5.41, 6.345, 5.864], [3.932, 7.0, 9.788], [6.736, 7.254, 5.555], [9.838, 0.005, 9.227], [0.376, 8.959, 7.605], [8.032, 5.595, 7.855], [9.531, 3.603, 8.416], [0.558, 3.048, 8.438], [3.46, 4.846, 8.436], [6.916, 9.828, 6.153], [0.485, 1.599, 11.709], [3.074, 2.001, 11.62], [0.179, 8.973, 6.007], [4.008, 6.889, 5.17], [3.392, 2.081, 8.458], [5.607, 4.732, 5.54], [0.056, 4.826, 12.382], [7.649, 8.38, 6.345], [3.836, 6.4, 8.314], [9.908, 4.815, 6.035], [5.872, 1.86, 5.891], [8.544, 9.807, 13.012], [5.21, 6.528, 7.462], [0.733, 8.538, 10.23], [9.406, 2.029, 11.71], [7.77, 8.082, 7.956], [5.207, 7.271, 10.762], [9.03, 7.107, 9.912], [9.162, 8.438, 5.708], [3.307, 0.58, 7.836], [7.788, 6.812, 8.943], [8.824, 0.921, 12.748], [10.361, 5.202, 13.923], [0.934, 4.253, 5.929], [8.576, 1.907, 10.312], [4.21, 3.451, 8.722], [8.312, 0.661, 9.279], [5.236, 8.882, 10.854], [0.762, 9.618, 9.006], [6.262, 10.054, 11.198], [0.987, 2.714, 5.308], [4.736, 3.402, 10.246], [1.383, 4.032, 7.459], [1.86, 5.415, 5.296], [4.829, 0.07, 7.584], [1.295, 3.082, 9.838], [5.46, 0.955, 11.173], [2.594, 0.757, 6.381], [7.766, 3.491, 6.376], [5.291, 3.039, 12.734], [0.278, 0.039, 5.5], [2.464, 6.873, 5.766], [8.735, 9.496, 14.57], [0.528, 1.597, 7.689], [10.055, 7.69, 11.004], [1.073, 1.298, 6.159], [0.45, 3.463, 16.333], [2.149, 7.025, 19.894], [8.256, 5.34, 19.534], [2.162, 8.785, 23.284], [0.692, 8.788, 21.891], [3.067, 2.213, 14.553], [8.663, 8.796, 21.683], [2.164, 1.783, 23.284], [8.422, 8.862, 19.418], [8.31, 3.571, 15.575], [7.258, 0.103, 19.137], [1.017, 10.536, 23.705], [2.08, 10.4, 19.822], [2.163, 5.281, 23.282], [10.08, 3.534, 22.168], [4.22, 3.503, 20.011], [7.417, 5.286, 23.268], [3.461, 7.034, 23.654], [4.826, 7.035, 22.178], [3.453, 1.624, 19.636], [3.46, 10.534, 23.659], [4.491, 1.409, 17.888], [7.249, 3.714, 20.0], [3.89, 5.172, 14.61], [8.663, 1.785, 21.686], [3.107, 3.308, 16.976], [0.695, 5.284, 21.885], [4.824, 10.535, 22.181], [3.432, 5.317, 19.571], [9.708, 5.216, 18.011], [4.635, 10.442, 20.024], [1.704, 8.638, 18.0], [3.409, 8.789, 21.698], [1.645, 4.88, 18.894], [9.835, 7.15, 19.862], [4.133, 5.998, 17.757], [1.641, 2.053, 18.959], [5.938, 8.786, 21.885], [4.827, 3.534, 22.178], [0.368, 3.394, 18.279], [6.482, 6.722, 14.834], [5.941, 1.783, 21.892], [1.344, 6.133, 16.498], [10.082, 7.035, 22.167], [3.196, 8.763, 19.603], [8.714, 7.038, 23.636], [6.27, 10.533, 23.703], [7.416, 8.786, 23.27], [8.666, 5.287, 21.683], [10.066, 5.086, 15.79], [1.016, 3.535, 23.705], [8.712, 10.538, 23.646], [3.413, 1.782, 21.698], [9.792, 10.392, 20.065], [0.557, 0.15, 18.493], [4.273, 8.902, 17.877], [7.418, 1.784, 23.274], [10.078, 10.538, 22.171], [3.461, 3.531, 23.654], [5.76, 10.298, 17.694], [8.218, 2.012, 19.629], [5.941, 5.286, 21.884], [6.271, 3.539, 23.699], [1.019, 7.032, 23.699], [4.66, 7.046, 20.017], [8.711, 3.537, 23.639], [0.77, 6.751, 18.473], [3.412, 5.281, 21.698], [2.79, 9.1, 16.209], [0.694, 1.786, 21.889], [6.272, 7.037, 23.698], [7.306, 7.178, 19.849], [5.826, 6.99, 18.548], [9.166, 7.022, 16.072], [3.166, 5.901, 16.157], [4.9, 6.74, 14.024], [1.885, 0.651, 16.767], [7.05, 2.482, 16.185], [9.43, 3.656, 12.031], [7.051, 2.64, 17.9], [3.274, 1.735, 16.26], [6.959, 9.687, 12.62], [9.642, 1.691, 18.165], [1.494, 4.057, 12.198], [5.401, 2.91, 15.606], [7.343, 6.968, 16.34], [4.346, 3.511, 14.124], [9.643, 9.21, 17.724], [9.744, 3.527, 20.036], [7.011, 5.74, 17.765], [9.827, 8.763, 15.783], [6.822, 8.408, 17.595], [1.057, 8.978, 15.366], [7.014, 0.684, 16.171], [4.974, 6.666, 12.237]]}, "run_times": ["melt and quench of 2 cells with the learned potential PET-MAD, 64 runs (167 atoms): 2,276 to 6,122 s each on 4 vCPUs (AMD EPYC, Intel Xeon).", "r²SCAN relaxation, 128 runs (167 atoms): 87 to 890 s each on 16 vCPUs (AMD EPYC, Intel Xeon).", "HSE06 single point, 4 runs (167 atoms): 673 to 1,024 s each on 16 vCPUs (AMD EPYC, Intel Xeon)."]}